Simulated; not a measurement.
{"formula": "Mn2NiSi", "space_group": "I-4m2", "property": "magnetocrystalline anisotropy and orbital moments", "method": {"name": "r²SCAN with spin–orbit coupling, in the projected form, by second variation, summed by tetrahedra", "program": "dft", "known_error": "On 20 ferromagnetic metals in our tests, given their measured structures and orders, it had the measured easy direction for 16 and the anisotropy constant within a factor of two for 10, but another order can reverse its sign. r²SCAN has no unique form for spins that can tilt. On 60 random magnets with small cells, in the DFT code but with smearing, older PAW data and coarser k-meshes, the spin–orbit part in its multicollinear form, which we trust less, differed from the projected form's by a median of 21%, and had the other sign for 6. In the projected form, second variation came within 10% of self-consistent runs for 56 of the 58 of those that had both."}, "notes": ["In the calculated order, spins are opposed in all of the Mn1–Mn2 pairs at 2.53 Å. An element's sites are numbered as they come in the structure. The real crystal's pattern can be another.", "The anisotropy is for 0 K, and includes the dipolar energy. We haven't tested the orbital moments against measurements.", "The remaining notes are on the crystal's structure and ground state.", "r²SCAN can give a metal moments that are too large, or that the real one lacks, and can choose the wrong order.", "r²SCAN's large moments on Mn made several metals' volumes over 5% too large in our tests."], "caution": "Some of these results are doubtful; see the notes after them.", "values": {"anisotropy_constant_MJ_per_m3": -0.02, "anisotropy_energy_meV_per_magnetic_atom": -0.003, "easy_plane_at_right_angles_to": "c", "direction_is_clear_of_the_k_point_error": false, "spin_magnetisation_T": 0.08, "orbital_moments_μB": {"spins along c": {"Mn1": 0.012, "Mn2": 0.012, "Ni": 0.002}, "spins along a": {"Mn1": 0.01, "Mn2": 0.009, "Ni": 0.001}}}, "structure": {"cell": {"a": 3.805, "c": 6.662}, "sites": [["Mn", "2a", 0, 0, 0], ["Mn", "2c", 0, 0.5, 0.25], ["Ni", "2b", 0, 0, 0.5], ["Si", "2d", 0, 0.5, 0.75]], "relaxed_in": "r²SCAN", "starting_structure": "a calculated one from the Alexandria database"}, "ground_state": {"method": "r²SCAN", "program": "dft", "energy_above_hull_meV_per_atom": 117, "magnetic_order": "ferrimagnetic"}, "notes_on_the_results": {"notes": ["Spin–orbit coupling is added to the collinear state by second variation. In r²SCAN the spin moments within atomic spheres are Mn1 −3.13, Mn2 3.38, Ni 0.04 μB.", "The spins come out lying in the plane at right angles to c. Along c they cost 0.0030 meV per magnetic atom more, so K = −0.020 MJ/m³, to within about 0.081 from the k-points and how they are summed. K is too near its error, so which direction is easier isn't settled.", "In meV per magnetic atom, the energy along a less that along c is made of +0.0207 from spin–orbit coupling in second variation with smearing, −0.0003 from removing the smearing and −0.0235 from the dipolar fields between the atoms (without a sample's shape). Half the change in each element's spin–orbit energy is Mn +0.0698, Ni −0.0478, Si −0.0020. That splits what two elements cause together equally between them, and would add up to the first part if second order were exact.", "Orbital moments are means over a site's atoms, projected on orthogonalised (Löwdin) atomic orbitals, in second variation, and positive where parallel to the atom's spin.", "The anisotropy field 2|K|/M would be 0.64 T, but no field, magnetic hardness or energy product is given as a value, since K's sign isn't settled.", "The elements' parts nearly cancel, so second variation may be far off a self-consistent result.", "The dipolar part is summed over the spin density of the run without spin–orbit coupling. It leaves out each atom's field on itself, taking an atom to be all the points that lie nearest to it. With touching spheres as the atoms, it would be −0.0221 meV per magnetic atom, in place of −0.0235.", "In its projected form, r²SCAN sees the spin density only along the direction that is being tested, so a tilt of the spins away from that direction has no exchange field.", "The finest k-mesh has 6,912 points. The directions' energies are summed on it by tetrahedra, which have no smearing but converge more slowly with the k-mesh. The density, the spin and orbital moments and the elements' shares have a Gaussian smearing of 0.1 eV. The PAW data and the cutoff, of 528 eV, are the defaults of the DFT code."]}, "run_times": {"this_property": ["r²SCAN single point (4 atoms, 864 k-points, spin-polarised): 8 s on 4 vCPUs (Intel Xeon).", "NumPy and SciPy, dipolar sum over the spin density: 1 s on 4 vCPUs (Intel Xeon).", "r²SCAN single point with force-theorem magnetic anisotropy, continued from the converged state (4 atoms, 864 k-points, 6,912-point k-mesh for the non-self-consistent bands, spin-polarised): 70 s on 4 vCPUs (Intel Xeon).", "Together these used 5.3 vCPU-minutes."]}}